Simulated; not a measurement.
{"material": "amorphous As₃₆S₃₃Se₃₁", "family": "infrared chalcogenide glasses", "design": {"base": "S", "second": "Se", "second_percent": 31, "third": "As", "third_percent": 36, "fourth": null, "fourth_percent": 0}, "nominal_atomic_percent": {"As": 36.0, "S": 33.0, "Se": 31.0}, "method": "One cell of this glass, which learned potentials quenched from the melt and DFT then relaxed. One cell's values scatter about the glass's. The melts were cooled under a load, which was chosen to bring six trial glasses near their measured densities. So fast a quench leaves more disorder than a real glass has, and the composition may really crystallise or unmix. VASP then calculated the cells in r²SCAN+rVV10 at one k-point, without spin. A cell counts as relaxed if no force is over 0.15 eV/Å. A learned potential proposes how the ions follow a strain or a field, and directions in which it slides are pinned. That can leave one cell's modulus a fifth too high. The moduli are Voigt's averages, an upper bound. Neighbours are counted within 0.4 Å of the sum of their covalent radii but not across four-membered rings, and their means are over the atoms. The mean bond length averages each kind of bond's median. The formation energy is from the elements' crystals and molecules, whose runs had their own cutoff and k-meshes, with no correction. The electrons' responses are plain r²SCAN's. The spectrum is of independent electrons on a finer mesh, with the empty bands raised by HSE06's shift. Tauc's line is fitted where α is 100,000 to 400,000 per cm. The index is at 1550 nm, from that spectrum alone. The index leaves out the defects' absorption, below the Tauc gap or under 0.25 eV in r²SCAN. A nearly gapless cell's index can be a fifth from the others'.", "check_against_measurements": {"summary": "Against measurements on chalcogenide films and glasses, this method's mean error, and its root-mean-square error in a change, were: density 3% low and 4% (32 cases, and 1 with no value); Young's modulus 14% low and 20% (32 cases); index 7% high and 11% (18 cases); dielectric constant κ 4% high and 24% (8 cases, and 2 with no value); Tauc gap 22% low and 29% (27 cases). Over amorphous materials of all sorts, they were 1% high and 2% for 50 bond lengths, and 1% high and 13% for 53 coordination numbers. Between like materials the Tauc gap did no better than predicting no change. There were too few cases to judge dielectric constant κ. No formation energy or thermal conductivity was compared.", "properties": {"density": {"bar": "met", "least_change_taken_as_resolved": "10%"}, "Young's modulus": {"bar": "missed, with an error in a change of 20%, against a bar of 13% and 44% for predicting no change", "least_change_taken_as_resolved": "22%"}, "refractive index": {"bar": "missed, with an error in a change of 11%, against a bar of 3.5% and 22% for predicting no change", "least_change_taken_as_resolved": "13%"}, "mean bond length": {"bar": "missed, with an error in a change of 2.7% among films, against a bar of 2% and 22% for predicting no change", "least_change_taken_as_resolved": "4%"}, "mean coordination number": {"bar": "missed, with an error in a change of 13% (15% among films), against a bar of 10% and 69% for predicting no change", "least_change_taken_as_resolved": "17%"}}, "failed": {"Tauc gap, between like materials": "an error in a change of 29%, against a bar of 9% and 24% for predicting no change"}}, "atoms_in_the_cell": {"As": 36, "S": 33, "Se": 31}, "density_g_per_cm3": 3.695, "youngs_modulus_gpa": 12.861, "mean_coordination": 2.36, "mean_bond_length_angstrom": 2.343, "formation_energy_ev_per_atom": -0.042, "static_dielectric_constant": 9.47, "refractive_index": 2.625, "tauc_gap_ev": 1.82, "bulk_modulus_gpa": 12.027, "shear_modulus_gpa": 4.865, "electronic_dielectric_constant": 6.663, "hse06_gap_between_levels_at_gamma_ev": 2.028, "failures": [], "structure_from_the_learned_potential": {"cubic_cell_side_angstrom": 14.06, "positions_angstrom": {"As": [[0.67, 10.452, 12.841], [9.482, 12.807, 13.186], [8.492, 3.533, 9.286], [12.539, 12.292, 0.057], [0.167, 5.06, 1.637], [13.041, 9.142, 9.937], [6.658, 8.261, 13.979], [10.835, 2.845, 12.002], [2.851, 6.015, 8.046], [5.138, 3.993, 8.953], [4.898, 10.432, 11.718], [11.861, 8.63, 2.648], [5.784, 1.276, 3.407], [3.496, 6.602, 0.932], [9.238, 11.455, 2.601], [13.196, 5.971, 8.472], [7.414, 3.437, 0.62], [11.258, 8.551, 7.023], [8.882, 13.92, 7.035], [11.126, 2.635, 7.453], [9.168, 6.134, 1.339], [4.785, 4.697, 3.584], [0.389, 7.834, 4.952], [6.519, 9.907, 3.606], [13.859, 1.91, 12.535], [3.476, 9.159, 6.684], [12.614, 13.961, 5.661], [8.601, 10.605, 5.96], [6.36, 9.112, 8.698], [3.089, 10.493, 3.276], [1.922, 13.513, 6.282], [5.318, 14.018, 6.523], [13.927, 3.423, 4.377], [6.838, 0.991, 12.37], [2.265, 12.813, 0.608], [2.855, 0.89, 11.026]], "S": [[2.254, 10.546, 0.369], [0.089, 8.341, 2.729], [12.235, 1.346, 11.034], [4.219, 4.602, 6.95], [8.372, 9.368, 2.293], [1.124, 13.425, 11.101], [3.611, 1.118, 13.182], [5.62, 12.103, 10.297], [4.636, 2.811, 2.289], [1.497, 11.822, 7.754], [5.509, 8.136, 6.847], [5.468, 6.032, 1.918], [2.913, 4.859, 13.613], [0.252, 7.944, 8.445], [10.297, 11.292, 4.624], [13.689, 12.47, 2.636], [13.339, 0.229, 3.316], [13.752, 11.135, 7.111], [1.268, 5.092, 3.666], [3.575, 5.192, 10.054], [12.658, 3.711, 2.529], [9.1, 8.429, 6.395], [0.174, 0.87, 6.857], [1.025, 8.26, 12.342], [9.16, 3.618, 7.087], [10.473, 0.659, 8.41], [4.191, 13.231, 13.505], [13.174, 7.773, 11.739], [3.442, 0.229, 7.8], [9.64, 3.987, 0.782], [4.877, 9.675, 2.069], [4.751, 1.784, 5.325], [1.408, 2.587, 11.032]], "Se": [[14.046, 10.264, 5.084], [2.852, 7.637, 4.904], [6.875, 0.719, 8.215], [4.178, 11.089, 5.33], [1.182, 1.487, 3.497], [11.765, 6.253, 6.5], [4.511, 8.639, 10.141], [1.699, 3.41, 0.711], [11.647, 10.026, 0.627], [9.304, 11.716, 7.987], [7.049, 3.38, 12.217], [7.061, 5.467, 9.116], [11.479, 6.836, 1.041], [4.542, 7.423, 12.987], [11.26, 1.833, 5.151], [7.022, 4.533, 4.535], [3.259, 12.856, 2.801], [8.299, 6.676, 13.199], [1.856, 11.342, 10.911], [10.824, 8.404, 9.407], [12.806, 4.058, 12.81], [7.192, 9.905, 12.311], [7.86, 2.556, 3.623], [10.974, 14.047, 0.605], [11.303, 11.78, 12.014], [5.426, 11.309, 8.254], [7.038, 12.245, 3.282], [0.903, 4.677, 7.472], [7.583, 1.026, 0.622], [8.91, 0.208, 11.368], [10.444, 4.539, 10.265]]}}, "structure_relaxed_by_dft": {"cubic_cell_side_angstrom": 14.073, "positions_angstrom": {"As": [[0.654, 10.445, 12.89], [9.506, 12.914, 13.175], [8.496, 3.526, 9.318], [12.583, 12.345, 0.111], [0.155, 5.031, 1.588], [13.034, 9.183, 9.902], [6.641, 8.244, 13.979], [10.863, 2.806, 12.071], [2.805, 6.016, 8.011], [5.088, 3.992, 9.004], [4.855, 10.454, 11.735], [11.918, 8.602, 2.664], [5.691, 1.212, 3.353], [3.537, 6.549, 1.05], [9.346, 11.547, 2.64], [13.171, 6.034, 8.45], [7.453, 3.471, 0.585], [11.207, 8.589, 7.022], [8.864, 13.913, 7.042], [11.179, 2.619, 7.484], [9.181, 6.168, 1.334], [4.854, 4.688, 3.617], [0.433, 7.807, 4.911], [6.595, 9.976, 3.534], [13.943, 1.949, 12.538], [3.457, 9.154, 6.673], [12.661, 14.015, 5.737], [8.581, 10.651, 5.98], [6.298, 9.099, 8.753], [3.134, 10.459, 3.267], [1.965, 13.497, 6.324], [5.349, 14.05, 6.489], [13.957, 3.443, 4.346], [6.843, 1.002, 12.337], [2.255, 12.792, 0.616], [2.861, 0.801, 11.041]], "S": [[2.283, 10.532, 0.383], [0.131, 8.342, 2.686], [12.269, 1.315, 11.103], [4.157, 4.53, 6.979], [8.437, 9.503, 2.188], [1.089, 13.406, 11.125], [3.586, 1.113, 13.212], [5.649, 12.109, 10.294], [4.656, 2.856, 2.265], [1.473, 11.797, 7.766], [5.476, 8.107, 6.9], [5.562, 6.059, 1.982], [2.976, 4.834, 13.699], [0.245, 8.0, 8.408], [10.347, 11.282, 4.702], [13.603, 12.5, 2.626], [13.347, 0.249, 3.343], [13.766, 11.14, 7.036], [1.306, 5.077, 3.611], [3.561, 5.283, 10.047], [12.637, 3.719, 2.534], [9.043, 8.468, 6.424], [0.253, 0.9, 6.875], [0.984, 8.257, 12.356], [9.226, 3.641, 7.145], [10.504, 0.624, 8.389], [4.226, 13.291, 13.634], [13.142, 7.84, 11.733], [3.505, 0.157, 7.833], [9.684, 4.027, 0.765], [4.932, 9.791, 1.997], [4.686, 1.762, 5.29], [1.457, 2.535, 10.963]], "Se": [[0.051, 10.254, 5.017], [2.904, 7.651, 4.857], [6.894, 0.782, 8.182], [4.227, 11.059, 5.326], [1.196, 1.479, 3.466], [11.763, 6.298, 6.448], [4.397, 8.687, 10.185], [1.688, 3.363, 0.683], [11.642, 10.078, 0.69], [9.251, 11.724, 8.048], [6.992, 3.392, 12.216], [7.05, 5.439, 9.059], [11.489, 6.855, 1.014], [4.489, 7.436, 13.085], [11.317, 1.886, 5.154], [7.043, 4.339, 4.649], [3.097, 12.857, 2.879], [8.271, 6.645, 13.196], [1.794, 11.318, 10.911], [10.806, 8.392, 9.407], [12.862, 4.074, 12.832], [7.151, 9.867, 12.27], [7.826, 2.432, 3.579], [11.009, 0.034, 0.612], [11.283, 11.757, 12.075], [5.411, 11.315, 8.268], [7.127, 12.335, 3.308], [0.852, 4.665, 7.504], [7.571, 1.059, 0.598], [8.977, 0.322, 11.344], [10.473, 4.474, 10.31]]}}, "run_times": ["melt and quench on a learned NEP in LAMMPS, and an anneal on PET-MAD-S 1.6, 6 runs (100 atoms): 1,094 to 1,402 s each on 4 vCPUs (AMD EPYC).", "r²SCAN+rVV10 relaxation in VASP, 6 runs (100 atoms): 242 to 6,767 s each on 16 vCPUs (AMD EPYC, Intel Xeon).", "r²SCAN response to a field in VASP, with no result, 2 runs: 72 to 117 s each on 16 vCPUs (AMD EPYC).", "r²SCAN+rVV10 elastic constants in VASP, 6 runs (100 atoms): 753 to 1,141 s each on 16 vCPUs (AMD EPYC).", "HSE06 levels in VASP, 4 runs (100 atoms): 212 to 544 s each on 16 vCPUs (AMD EPYC).", "r²SCAN optical spectrum in VASP, 4 runs (100 atoms): 546 to 760 s each on 16 vCPUs (AMD EPYC, Intel Xeon).", "r²SCAN response to a field in VASP, 2 runs (100 atoms): 2,652 to 2,687 s each on 16 vCPUs (AMD EPYC).", "r²SCAN+rVV10 force constants in VASP, 2 runs (100 atoms): 648 to 940 s each on 16 vCPUs (AMD EPYC)."]}